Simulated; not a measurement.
{"formula": "RaSb2F12", "space_group": "C2", "property": "refractive index and optical absorption", "method": {"name": "r²SCAN+rVV10 by independent particles, moved to HSE06's gap, without excitons, local fields, phonons or spin–orbit coupling", "program": "dft", "known_error": "In our tests on 54 crystals with direct gaps over 1.2 eV, it missed the refractive index measured below the gap by 3% on average, while Abbe numbers were about a quarter too high, and absorption near the edge was often only half the measured."}, "notes": ["Local fields would lower the index and the absorption most for light polarised perpendicular to its layers. In our tests on four layered semiconductors, that index less the one within the layers was 0.2 to 0.6 too high, so a large birefringence may be half the real one, and a small one many times too small or of the wrong sign. If p, d or f levels of Sb form a band edge, spin–orbit coupling mixes them, which can brighten a weak or forbidden transition, though not one that parity forbids, and can shrink the spread between polarisations.", "The onsets rest on HSE06's gap, which is too narrow in such halides, and leave out excitons, which lower a real edge and so take back part of that error. In our tests on five, that gap lay from 1.5 eV under the measured edge of absorption to 0.3 above it.", "The remaining notes are on the crystal's structure and ground state.", "Nearly all the compounds of Ra from which the hull is built are copies of like elements' compounds, so a missing competing phase is likelier than usual.", "The gap of a halide in r²SCAN+rVV10 is typically 25 to 35% too narrow, by our tests."], "values": {"refractive_index_at_long_wavelengths": 1.46, "electronic_permittivity": 2.13, "refractive_index_at_589_nm": 1.47, "birefringence_at_long_wavelengths": 0.009, "birefringence_at_589_nm": 0.009, "abbe_number": 88, "onset_of_direct_absorption_at_1_per_μm_eV": 7.6, "onset_above_band_gap_eV": 0.14, "onset_of_direct_absorption_at_10_per_μm_eV": 8.12, "direct_absorption_at_589_nm_per_μm": 0, "efficiency_of_an_ideal_solar_cell_0.5_μm_thick_by_direct_absorption_percent": 0.0}, "structure": {"cell": {"a": 4.987, "b": 9.894, "c": 9.735, "beta": 100.08}, "sites": [["Ra", "2a", 0, 0, 0], ["Sb", "4c", 0.0182, 0.2987, 0.7314], ["F", "4c", 0.0821, 0.4415, 0.1501], ["F", "4c", 0.1491, 0.1529, 0.6426], ["F", "4c", 0.1788, 0.9108, 0.2805], ["F", "4c", 0.2117, 0.3661, 0.4236], ["F", "4c", 0.2378, 0.2385, 0.9073], ["F", "4c", 0.244, 0.691, 0.7912]], "relaxed_in": "r²SCAN+rVV10", "starting_structure": "a guess, made by putting other elements into another crystal's structure, with its cell estimated from like compounds, by learned potentials and a fit to DFT's volumes"}, "ground_state": {"method": "r²SCAN+rVV10", "program": "dft", "energy_above_hull_meV_per_atom": 0, "magnetic_order": "none"}, "notes_on_the_results": {"notes": ["Every transition is moved up by 1.51 eV, which makes the least direct gap 7.47 eV, as in HSE06. That is also its band gap, to within 0.02 eV.", "The transition across r²SCAN+rVV10's least direct gap, at Γ, is weak: its Kane energy 2|p|²/m is 0.28 eV, as a mean over polarisations. The first transition at that point whose mean Kane energy is 1 eV or more lies 0.48 eV higher.", "Some polarisation reaches 1 per μm at 7.52 eV, and at 7.65 eV all of them do, a spread of 0.13 eV. The first polarisation lies at 31° from a and the last at 32° from c, 82° apart.", "Up to 14 eV, the mean ε₂, smoothed by 0.1 eV, has peaks of 1.3 at 9.2 eV and 2.9 at 11.9 eV.", "The remaining notes are on the crystal's structure and ground state.", "The crystal's relaxation began in space group P1 with 15 atoms in the primitive cell, and ended within 0.03 Å of the higher symmetry of space group C2."]}, "run_times": {"this_property": ["HSE06 single point with band energies (15 atoms, 24 k-points, bands at 5 k-points): 27 s on 16 vCPUs (Intel Xeon).", "r²SCAN+rVV10 single point with independent-particle optics, 2 runs (15 atoms, 80 k-points): 32 s (1 k-point for the optics, 39 empty bands) and 4.2 min (58 empty bands, k·p interpolation between the k-points) on 16 vCPUs (Intel Xeon).", "Together these used 83 vCPU-minutes."]}}